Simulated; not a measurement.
{"formula": "PbRhTeO6", "space_group": "P-31c", "property": "refractive index and optical absorption", "method": {"name": "r²SCAN by independent particles, moved to HSE06's gap, without excitons, local fields, phonons or spin–orbit coupling", "program": "dft", "known_error": "We have no test on magnets, and in our tests on 54 other crystals with direct gaps over 1.2 eV, it missed the refractive index measured below the gap by 3% on average."}, "notes": ["Spin–orbit coupling, which is left out, may change the gap and this spectrum.", "The onsets share the error of HSE06's gap. In our one test on a magnet of a 4d or 5d metal HSE06's gap was about 2 eV wider than the measured one, and in 44 magnetic insulators of 3d metals it missed by 0.7 eV on average.", "The remaining notes are on the crystal's structure and ground state.", "The magnetic orders were compared without spin–orbit coupling, which is strong on Rh, and can change which is lowest.", "r²SCAN can choose the wrong magnetic order, or give one to a crystal that really has none."], "caution": "Some of these results are doubtful; see the notes after them.", "structure": {"cell": {"a": 5.226, "c": 10.734}, "sites": [["Pb", "2b", 0, 0, 0], ["Rh", "2c", "1/3", "2/3", 0.25], ["Te", "2d", "2/3", "1/3", 0.25], ["O", "12i", 0.0064, 0.3792, 0.6485]], "relaxed_in": "r²SCAN", "starting_structure": "a calculated one from the Alexandria database"}, "values": {"refractive_index_at_long_wavelengths": 2.55, "electronic_permittivity": 6.52, "refractive_index_at_589_nm": 2.37, "refractive_index_at_589_nm_by_polarisation": {"across c": 2.36, "along c": 2.41}, "birefringence_at_long_wavelengths": 0.29, "birefringence_at_589_nm": 0.776, "abbe_number": null, "onset_of_direct_absorption_at_1_per_μm_eV": 1.34, "onset_above_band_gap_eV": 0.01, "onset_of_direct_absorption_at_10_per_μm_eV": 1.52, "direct_absorption_at_589_nm_per_μm": 12, "efficiency_of_an_ideal_solar_cell_0.5_μm_thick_by_direct_absorption_percent": 32.8}, "ground_state": {"method": "r²SCAN", "program": "dft", "energy_above_hull_meV_per_atom": 19, "magnetic_order": "antiferromagnetic"}, "notes_on_the_results": {"notes": ["Every transition is moved up by 1.15 eV, which makes the least direct gap 1.34 eV, as in HSE06. That is also its band gap, to within 0.02 eV.", "The transition across r²SCAN's least direct gap is weak: its Kane energy 2|p|²/m is 0.03 eV, as a mean over polarisations (0.02 across c and 0.06 along c). No transition at that point up to 3.0 eV higher has a mean Kane energy of 1 eV.", "Some polarisation reaches 1 per μm at 1.34 eV, and at 1.46 eV all of them do, a spread of 0.12 eV. By axis, it is first reached at 1.35 eV across c and 1.34 eV along c.", "Up to 8 eV, the mean ε₂, smoothed by 0.1 eV, has peaks of 5.3 at 1.7 eV, 2.4 at 3.8 eV, 5.2 at 5.4 eV and 6.2 at 6.8 eV.", "Light of 589 nm lies above the direct gap, so the index there is the real part of a complex one, which we haven't tested and which can change fast with the wavelength. The mean index doesn't rise from 656 nm to 486, where it is 2.28 and 1.96, so it has no Abbe number.", "Sunlight (AM1.5G) offers 35.2 mA/cm² above the band gap of 1.33 eV, of which a film 500 nm thick on a mirror, with no reflection at its front, absorbs 34.5. With only the radiative loss of a perfect absorber with that gap, a film's efficiency would be 32.8%. That is as uncertain as the absorption near the edge.", "The shift exceeds the gap that it corrects, so the strength of the absorption near the edge is uncertain. Where that absorption is strong, the index is uncertain too, even at long wavelengths. In a magnet one shift for all transitions is crude, and those within an ion's own shell, which colour many such crystals, are missing. Its magnetic order, with its orbitals, has less symmetry than the given structure, and so adds to any difference between polarisations. Domains, or warmth, would average that part out. With Pb, spin–orbit coupling could lower the edge by anything from almost nothing to about 1.2 eV, and no value from this spectrum is corrected for that. If p, d or f levels of Pb and Te form a band edge, spin–orbit coupling mixes them, which can brighten a weak or forbidden transition, though not one that parity forbids, and can shrink the spread between polarisations.", "The order of its spins splits polarisations that the given structure makes alike, so the spread of the onsets is unsure, and the birefringence may owe something to that order.", "HSE06 can hold up moments and open a false gap in a compound of a 4d or 5d metal that is really a metal, as many ruthenates and molybdates are.", "The remaining notes are on the crystal's structure and ground state.", "In its magnetic order, a distortion strains the crystal by up to 1.4% and shifts atoms by up to 0.05 Å, which is averaged out in the structure that is given.", "The ground state's band edges weren't searched for again with spin–orbit coupling, so its gap with that may be too wide.", "Without a U, the gap in r²SCAN of a compound with moments on an open d shell can be several times too narrow."]}, "run_times": {"this_property": ["HSE06 single point with band energies (36 atoms, 16 k-points, bands at 7 k-points, spin-polarised): 2.1 min on 32 vCPUs (Intel Xeon).", "r²SCAN single point with independent-particle optics (36 atoms, 300 k-points, 294 bands, k·p interpolation between the k-points, spin-polarised): 16 min on 16 vCPUs (Intel Xeon).", "r²SCAN single point with independent-particle optics (36 atoms, 300 k-points, 1 k-point for the optics, 62 empty bands, spin-polarised): 9.2 min on 16 vCPUs (Intel Xeon).", "Together these used 7.7 vCPU-hours."]}}